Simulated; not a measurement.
{"formula": "CsLi2Cl3", "space_group": "Pbcn", "property": "lattice thermal conductivity", "of": {"temperature_K": 300}, "method": {"name": "the phonons' Boltzmann equation with three-phonon, four-phonon and isotope scattering, and wave-like tunnelling between branches, on forces from r²SCAN+rVV10", "program": "The DFT code, phono3py 4.13 and FourPhonon 1.3, with our own scripts for the force constants", "known_error": "In our tests near 300 K, some in PBEsol, crystals that were too anharmonic for this method or had imaginary modes came out at 0.3 to 4 times the measured value."}, "notes": ["The crystal is taken as perfectly ordered, and any mixing of its elements on one kind of site, as in a solid solution, would usually lower the conductivity, and greatly if their masses differ widely.", "An element's sites are numbered in the order in which the structure lists them.", "Wavevectors q are in the reciprocal axes of the conventional cell.", "The remaining notes are on the crystal's structure and ground state.", "The gap of a halide in r²SCAN+rVV10 is typically 25 to 35% too narrow, by our tests."], "caution": "Some of these results are doubtful; see the notes after them.", "values": {"conductivity_W_per_m_K": null}, "structure": {"cell": {"a": 12.282, "b": 7.302, "c": 6.75}, "sites": [["Cs", "4c", 0, 0.1893, 0.25], ["Li", "8d", 0.1864, 0.3526, 0.7378], ["Cl", "4c", 0, 0.6786, 0.25], ["Cl", "8d", 0.2436, 0.0992, 0.5557]], "relaxed_in": "r²SCAN+rVV10", "starting_structure": "a calculated one from the Materials Project"}, "ground_state": {"method": "r²SCAN+rVV10", "program": "dft", "energy_above_hull_meV_per_atom": 1, "magnetic_order": "none"}, "notes_on_the_results": {"notes": ["The conductivity isn't settled, since in displacements as large as thermal motion's at 300 K the cubic forces are 30.7% of the harmonic ones, and we trust force constants of the lattice at rest only up to 30%. Its phonons' widths are on average 7.7% of their frequencies. The fitted force constants give no imaginary phonon.", "The solution itself came to 0.64 W/(m K), as a mean over directions. That and the figures below may be far off, and count as no values. In our tests, crystals that were too anharmonic mostly came out at 0.4 to 0.9 times their measured conductivities, but CuI at 4 times. The force constants were fitted to the forces in 58 randomly displaced supercells, with Born charges found by perturbation theory with r²SCAN.", "By direction, the solution came to 0.64 W/(m K) along a, 0.59 along b and 0.70 along c.", "The heat capacity is 1.49 MJ/(m³ K). In displacements as large as classical thermal motion's, the cubic forces are 31% of the harmonic ones. The strongest bonds set that figure, which says little of a loosely held atom. Over all the modes, most of which carry little heat, the phonons' widths are on average 7.7% of their frequencies, and would be 5.1% without four-phonon scattering. Four-phonon collisions make 20% of the scattering of those that carry the heat.", "Half of the heat is carried by phonons below 89 cm⁻¹, and nine tenths below 193, in a spectrum that reaches 453 and whose widest gap runs from 217 to 327. Half is carried by free paths of over 2.0 nm, in modes that hold 4.8% of the heat capacity. Half is carried by phonons that are faster than 1.4 km/s, and half by those that live longer than 1.4 ps. These medians follow whichever modes still carry the heat, so more scattering can raise them.", "By frequency, in steps of 25 cm⁻¹ from zero, the shares of the heat are 22, 17, 7, 6, 8, 8, 12, 11 and 3%, with 3% above 225. By branch, counted from the lowest at each wavevector, the first 6 carry 12, 12, 7, 4, 1 and 1%, and the other 66 together 63%.", "These are the 8 modes with the largest shares of the heat on this mesh of 245 wavevectors, each with its number of equivalent wavevectors, its frequency, speed and lifetime, and their joint share: branch 3 at q = (1/5, 0, 0), ×2, 22 cm⁻¹, 3.8 km/s, 7.8 ps, 2.2%; branch 2 at q = (1/5, 0, 1/7), ×4, 21 cm⁻¹, 2.2 km/s, 8.6 ps, 1.9%; branch 1 at q = (1/5, 0, 0), ×2, 8 cm⁻¹, 1.5 km/s, 38 ps, 1.7%; branch 2 at q = (1/5, 1/7, 1/7), ×8, 22 cm⁻¹, 2.0 km/s, 4.3 ps, 1.4%; branch 3 at q = (1/5, 1/7, 0), ×4, 26 cm⁻¹, 2.7 km/s, 4.5 ps, 1.4%; branch 2 at q = (1/5, 0, 0), ×2, 9 cm⁻¹, 1.6 km/s, 25 ps, 1.3%; branch 4 at q = (1/5, 0, 1/7), ×4, 29 cm⁻¹, 2.6 km/s, 4.1 ps, 1.2%; branch 4 at q = (0, 0, 1/7), ×2, 25 cm⁻¹, 2.8 km/s, 5.5 ps, 1.2%. The modes nearest Γ also stand for the longer waves that the mesh misses, so their shares, and those of the lowest frequencies, depend on the mesh. The four-phonon rates are sampled at random, so the lifetime and share of a mode that is scattered mostly that way can be far off.", "It would be 19% higher without four-phonon scattering, 2% higher with one isotope of each element, and 1% lower by relaxation times, which treat every collision as resisting the flow. Tunnelling between modes gives 36% of it, or 0.23 W/(m K), which is left out of the shares of the heat above. Our own correction for the longest sound waves, which phono3py's mesh samples poorly, gives 5% of the conductivity. In grains of 100 nm, whose walls scatter every phonon, it is 0.62 W/(m K), or 97% as much. That includes 0.23 W/(m K) of tunnelling, which was calculated again with the walls' scattering added to the modes' widths. Of the heat in those grains, tunnelling aside, half is carried below 98 cm⁻¹ and nine tenths below 194, and the lowest three branches carry 28%. With tunnelling, the conductivity within such a grain is 0.60 W/(m K) along a, 0.58 along b and 0.68 along c. Tunnelling isn't calculated again for the mean values without four-phonon scattering and with one isotope of each element, but is held at 0.23 W/(m K).", "By the fitted force constants, the lowest optical mode at Γ is 20 cm⁻¹, with 61% of its kinetic energy on Cl (56% on Cl2) and 35% on Cs; and the lowest mode of the waves that double the cell, at q = (1/2, 0, 0), is 20 cm⁻¹, moving the atoms mostly along b, with 59% of its kinetic energy on Cs and 37% on Cl (24% on Cl2 and 12% on Cl1). Under 40 cm⁻¹ the fit can be off by tens of cm⁻¹, and can hide a weak instability. A mode can be low because its atoms are heavy, so these shares needn't show which atom is held most loosely.", "At 300 K its phonons are strongly damped. Heat then also shifts their frequencies, which is left out, and can change the value by a third or more.", "A separate calculation of its harmonic spectrum, by frozen waves, found no imaginary mode at its own wavevectors."]}, "run_times": {"this_property": ["Drawing of randomly displaced supercells: 2 s on 4 vCPUs (AMD EPYC).", "r²SCAN+rVV10 single point, 62 runs: from 6 s (72 atoms, 2 k-points) to 31 s (120 atoms, 6 k-points) on 16 vCPUs (AMD EPYC), summing to 14 min.", "r²SCAN DFPT permittivity and Born charges with their ground state (24 atoms, 18 k-points, further k-points of its own for the field's response): 12 s on 16 vCPUs (AMD EPYC).", "phono3py and FourPhonon, phonon Boltzmann transport with three-phonon scattering and randomly sampled four-phonon processes, after a fit of force constants to given forces (24 atoms, 245 three-phonon q-points): 7.1 min on 16 vCPUs (AMD EPYC).", "Together these used 5.7 vCPU-hours."]}}